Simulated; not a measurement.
{"formula": "LaAu12Al6", "space_group": "R-3m", "property": "Mössbauer parameters", "of": {"nucleus": "197Au"}, "method": {"name": "r²SCAN", "program": "dft", "known_error": "Those of linear gold(I) were 11 to 38% too small, and those of square-planar gold(III) up to 1.9 mm/s off, most of all where the measured one is near zero."}, "notes": ["Spin–orbit coupling is left out, which can move the gradients at and beside Au. In our tests it moved some heavy elements' by next to nothing, and Bi's in Bi₂Se₃ by over half.", "The line was fitted to shifts from −1.47 to +2.45 mm/s, so one outside that range may be further off."], "structure": {"cell": {"a": 11.802, "c": 8.811}, "sites": [["La", "3a", 0, 0, 0], ["Au", "18g", 0.3809, 0, 0.5], ["Au", "18h", 0.0843, 0.9157, 0.3006], ["Al", "18h", 0.1375, 0.8625, 0.5843]], "relaxed_in": "r²SCAN", "starting_structure": "a calculated one from the Alexandria database"}, "values": {"sites": {"Au1": {"isomer_shift_mm_per_s": null, "quadrupole_splitting_mm_per_s": -0.81, "Vzz_1e21_V_per_m2": -6.97, "asymmetry": 0.75, "Vzz_axis": "towards a neighbouring Au"}, "Au2": {"isomer_shift_mm_per_s": null, "quadrupole_splitting_mm_per_s": 1.76, "Vzz_1e21_V_per_m2": 16.5, "asymmetry": 0.1, "Vzz_axis": "at 77° to its shortest bond (to Al)"}}}, "ground_state": {"method": "r²SCAN", "program": "dft", "energy_above_hull_meV_per_atom": 73, "magnetic_order": "none"}, "notes_on_the_results": {"notes": ["The parameters are for atoms at rest. Velocities are for the γ ray of 77.3 keV. The splitting has the sign of eQVzz, for the ground level's tabulated quadrupole moment Q of +547 mb (Stone, IAEA, INDC(NDS)-0833, 2021). A site's number counts its element's sites in the structure's order.", "At Au1 the isomer shift comes out as +2.88 mm/s.", "At Au2 the isomer shift comes out as +3.26 mm/s.", "By Löwdin's projections in the DFT code, Au1's d orbitals hold 9.64 electrons, and dxy + dx²−y² − (dxz + dyz)/2 − dz² is −0.03, with z along the axis of Vzz; Au2's d orbitals hold 9.66 electrons, and dxy + dx²−y² − (dxz + dyz)/2 − dz² is 0.00, with z along the axis of Vzz. These counts move charge from anions to cations, so they compare only between sites with like neighbours, and to about 0.03 electron. A positive imbalance makes Vzz more positive, but uneven p orbitals, which aren't counted, often outweigh it.", "The isomer shift is against a source in Pt, from the density at the nucleus by a straight line that is fitted to the measured shifts of 12 sites. It misses those by nearly a fifth of their range, so the shift isn't given as a value."]}, "run_times": {"this_property": ["r²SCAN single point with electric field gradients (19 atoms, 9×9×9 k-mesh): 2.9 min on 4 vCPUs (Intel Xeon).", "r²SCAN single point with electric field gradients on a coarser k-mesh as a check (19 atoms, 7×7×7 k-mesh): 2.2 min on 4 vCPUs (Intel Xeon).", "r²SCAN single point (19 atoms, 7×7×7 k-mesh): 21 s on 16 vCPUs (Intel Xeon).", "Together these used 26 vCPU-minutes."]}}